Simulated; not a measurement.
{"formula": "HoFeO3", "space_group": "Pnma", "property": "relaxed structure and ground state", "method": {"name": "r²SCAN+D4", "program": "our DFT code", "in_general": "The crystal is relaxed with density functional theory in our DFT code, a plane-wave PAW code, using r²SCAN+D4, with spin. That is r²SCAN, a meta-GGA functional, with the D4 correction for dispersion forces. DFT starts from a learned potential's guess (PET-MAD or PET-OMat) where that lies near the starting structure, and from the starting structure too where the guess goes far. A few collinear magnetic orders are tried wherever a moment survives, and the relaxation keeps the starting symmetry unless such an order lowers it. All this is at 0 K, for perfectly ordered crystals, without zero-point energy, spin–orbit coupling or a Hubbard U. D4 adds an attraction between pairs of atoms, whose strength goes by their elements, their numbers of neighbours and their estimated charges, and a term for triples. For many elements the pairs' strength can change abruptly with the number of neighbours, which put steps of up to 40 meV per atom in the energies of their measured crystals as we scaled the cells. Such steps turned up with Be, Na, Mg, K, Ca, Cr, Mn, Fe, Co, Ni, Rb, Sr, Tc, Ru, Pd, In, Sn, Cs, Ba, Eu, Re, Os, Tl and Pb, though seldom with some of them. Smaller ones, of up to about 7 meV per atom, also turned up with some of the other elements, most often Mo and W.", "caveats": ["Holding 4f in the core leaves false steps in formation energy. Beyond La's own error against measurement, our sesquioxides in plain r²SCAN are bound too weakly by 0.4 eV for each Pr, 0.25 for Nd and 0.1 for Sm, and too strongly by up to 0.1 for Tb to Er and 0.2 for Tm.", "The steps are smaller in alloys. The energy above competing phases mostly cancels these steps. A frozen 4f shell overstates the lanthanides' contraction. In our r²SCAN tests against measured cells, insulators' volumes were typically 2% too large with Pr or Nd and 1 to 2% too small with Dy to Tm, against 0.5% too large with Y, La or Lu.", "Our PAW files hold the 4f electrons of Ho in the core, as those of a trivalent ion, so its 4f moments and levels are left out unless a method treats that shell by name."]}, "notes": ["Ho is calculated as trivalent, with its 4f electrons held in the core, so their moment and levels are left out. Its PAW file is pslibrary's, regenerated by Quantum ESPRESSO 7.5's atomic code with an added f projector that was set by agreement with VASP.", "Holding 4f in the core leaves false steps in formation energy. Beyond La's own error against measurement, our sesquioxides in plain r²SCAN are bound too weakly by 0.4 eV for each Pr, 0.25 for Nd and 0.1 for Sm, and too strongly by up to 0.1 for Tb to Er and 0.2 for Tm. Gd's and Lu's, with 4f in the valence, are 0.15 and 0.2 too weak on that scale. The steps are smaller in alloys. The energy above competing phases mostly cancels these steps. A frozen 4f shell overstates the lanthanides' contraction. In our r²SCAN tests against measured cells, insulators' volumes were typically 2% too large with Pr or Nd and 1 to 2% too small with Dy to Tm, against 0.5% too large with Y, La or Lu.", "The dispersion term of r²SCAN+D4 can change abruptly with an atom's number of neighbours. As we scaled measured crystals' cells, this put steps of up to 39 meV per atom in the energies of some with Fe. We didn't check this crystal or its elements' references for such a step. One could make its cell and energy wrong."], "structure": {"cell": {"a": 5.577, "b": 7.553, "c": 5.221}, "sites": [["Ho", "4c", 0.0723, 0.25, 0.4795], ["Fe", "4a", 0, 0, 0], ["O", "4c", 0.459, 0.25, 0.6153], ["O", "8d", 0.1942, 0.5588, 0.691]], "relaxed_in": "r²SCAN+D4", "starting_structure": "a measured one from the Crystallography Open Database", "before_relaxation": {"space_group": "Pnma", "cell": {"a": 5.591, "b": 7.602, "c": 5.278}, "sites": [["Ho", "4c", 0.068, 0.25, 0.4822], ["Fe", "4a", 0, 0, 0], ["O", "4c", 0.4605, 0.25, 0.6091], ["O", "8d", 0.1948, 0.556, 0.6924]]}}, "values": {"volume_Å3_per_atom": 11.0, "density_g_per_cm3": 8.12, "formation_energy_eV_per_atom": -2.895, "band_gap_eV": 1.63, "least_direct_gap_eV": 1.63, "magnetic_order_without_4f_moments": "antiferromagnetic", "net_spin_moment_without_4f_moments_μB_per_formula_unit": 0.0, "largest_atomic_spin_moment_without_4f_moments_μB": 3.79}, "measured": ["Measured at an unlisted temperature: a = 5.591 Å, b = 7.602 Å and c = 5.278 Å (Marezio et al., Acta Crystallographica B 26, 2008, 1970; COD 2107086). The relaxed volume is 2.0% smaller. In the measured cell, the relaxed fractional coordinates put every atom within 0.04 Å of its measured place."], "notes_on_the_results": {"notes": ["Relaxed HoFeO₃: space group Pnma, 20 atoms in the primitive cell, 11.00 Å³ per atom, 8.12 g/cm³", "Neighbours: Ho has 8 O at 2.21 to 2.67 Å [1 more O at 3.17 Å]. Fe has 6 O (2 at 1.99, 2 at 2.00 and 2 at 2.03 Å) [FeO₆ octahedron]. O1 has 2 Fe at 2.00 Å (142° apart) and 2 Ho at 2.21 and 2.27 Å. O2 has 2 Fe at 1.99 and 2.03 Å (144° apart) and 3 Ho (1 at 2.26, 1 at 2.46 and 1 at 2.67 Å). The shortest Ho–Fe distance is 3.04 Å, Ho–Ho 3.68 Å and Fe–Fe 3.78 Å.", "Formation energy: −2.895 eV per atom, from hcp Ho (space group P6_3/mmc, with weak ferromagnetic 5d moments in r²SCAN+D4), ferromagnetic bcc Fe (space group Im-3m) and O₂ molecules.", "Magnetism: antiferromagnetic, with no net moment. Spins are opposed in all of the Fe–Fe pairs at 3.78 Å and in all at 3.82 Å. The spins form alternating (110) layers, 2.2 Å apart. The pairs that O bridges at over 140° are Fe–O–Fe at 3.78 Å (142°) and 3.82 Å (144°), all opposed. The moments within atomic spheres, whose radii are about 0.4 of each atom's shortest bond and so grow with it, are Fe ±3.79 μB. Ho's 4f moment is left out, since its 4f electrons are held in the core.", "This is the lowest state found from 18 collinear starts. On the structure relaxed from parallel spins, rougher runs with fewer k-points give the states these energies in meV per Fe, by the share of Fe–Fe pairs that are opposed: this order (all at 3.79 Å, all at 3.83 Å and none at 5.25 Å), −275; half at 3.79 Å, all at 3.83 Å and none at 5.25 Å, −239; none at 3.79 Å, all at 3.83 Å and none at 5.25 Å, −200; all at 3.79 Å, half at 3.83 Å and none at 5.25 Å, −196; parallel, 0. With each relaxed and with the full k-points, this state lies 285 meV per Fe below parallel spins. The list leaves out further states, from −193 up.", "Band gap (r²SCAN+D4): 1.63 eV, direct, at the zone-boundary point k = (0, 0.5, 0.5). Here k is in the reciprocal axes of the conventional cell."]}, "run_times": {"this_calculation": ["The learned potential PET-OMat, first guess at the structure, which DFT may not use (20 atoms): 7 s on 4 vCPUs (AMD EPYC).", "Our DFT code, r²SCAN+D4 single point, 5 runs (20 atoms): from 7 s (72 k-points, light settings) to 39 s (54 k-points, spin-polarised) on 4 vCPUs, summing to 2.1 min.", "Our DFT code, r²SCAN+D4 single point, 19 runs (spin-polarised): from 6 s (20 atoms, 72 k-points, light settings) to 34 s (40 atoms, 36 k-points, light settings) on 16 vCPUs, summing to 6.0 min.", "Our DFT code, r²SCAN+D4 relaxation, 2 runs (20 atoms, spin-polarised, 7 steps): 35 s (54 k-points) and 57 s (90 k-points) on 16 vCPUs (AMD EPYC).", "Our DFT code, r²SCAN+D4 single point with band energies, 2 runs (20 atoms, 200 k-points, spin-polarised): 26 s (bands at 10 k-points) and 29 s (bands at 101 k-points) on 16 vCPUs (AMD EPYC).", "Together these used 2.4 vCPU-hours."]}}